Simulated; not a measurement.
{"material": "amorphous As₂₂Ge₂₁Se₅₁S₆", "family": "infrared chalcogenide glasses", "design": {"base": "Se", "second": "Ge", "second_percent": 21, "third": "As", "third_percent": 22, "fourth": "S", "fourth_percent": 6}, "nominal_atomic_percent": {"As": 22.0, "Ge": 21.0, "S": 6.0, "Se": 51.0}, "method": "One cell of this glass, which learned potentials quenched from the melt and DFT then relaxed. One cell's values scatter about the glass's. The melts were cooled under a load, which was chosen to bring six trial glasses near their measured densities. So fast a quench leaves more disorder than a real glass has, and the composition may really crystallise or unmix. VASP then calculated the cells in r²SCAN+rVV10 at one k-point, without spin. A cell counts as relaxed if no force is over 0.15 eV/Å. A learned potential proposes how the ions follow a strain or a field, and directions in which it slides are pinned. That can leave one cell's modulus a fifth too high. The moduli are Voigt's averages, an upper bound. Neighbours are counted within 0.4 Å of the sum of their covalent radii but not across four-membered rings, and their means are over the atoms. The mean bond length averages each kind of bond's median. The formation energy is from the elements' crystals and molecules, whose runs had their own cutoff and k-meshes, with no correction. The electrons' responses are plain r²SCAN's. The spectrum is of independent electrons on a finer mesh, with the empty bands raised by HSE06's shift. Tauc's line is fitted where α is 100,000 to 400,000 per cm. The index is at 1550 nm, from that spectrum alone. The index leaves out the defects' absorption, below the Tauc gap or under 0.25 eV in r²SCAN. A nearly gapless cell's index can be a fifth from the others'.", "check_against_measurements": {"summary": "Against measurements on chalcogenide films and glasses, this method's mean error, and its root-mean-square error in a change, were: density 3% low and 4% (32 cases, and 1 with no value); Young's modulus 14% low and 20% (32 cases); index 7% high and 11% (18 cases); dielectric constant κ 4% high and 24% (8 cases, and 2 with no value); Tauc gap 22% low and 29% (27 cases). Over amorphous materials of all sorts, they were 1% high and 2% for 50 bond lengths, and 1% high and 13% for 53 coordination numbers. Between like materials the Tauc gap did no better than predicting no change. There were too few cases to judge dielectric constant κ. No formation energy or thermal conductivity was compared.", "properties": {"density": {"bar": "met", "least_change_taken_as_resolved": "10%"}, "Young's modulus": {"bar": "missed, with an error in a change of 20%, against a bar of 13% and 44% for predicting no change", "least_change_taken_as_resolved": "22%"}, "refractive index": {"bar": "missed, with an error in a change of 11%, against a bar of 3.5% and 22% for predicting no change", "least_change_taken_as_resolved": "13%"}, "mean bond length": {"bar": "missed, with an error in a change of 2.7% among films, against a bar of 2% and 22% for predicting no change", "least_change_taken_as_resolved": "4%"}, "mean coordination number": {"bar": "missed, with an error in a change of 13% (15% among films), against a bar of 10% and 69% for predicting no change", "least_change_taken_as_resolved": "17%"}}, "failed": {"Tauc gap, between like materials": "an error in a change of 29%, against a bar of 9% and 24% for predicting no change"}}, "atoms_in_the_cell": {"As": 22, "Ge": 21, "S": 6, "Se": 51}, "density_g_per_cm3": 4.285, "youngs_modulus_gpa": 21.122, "mean_coordination": 2.64, "mean_bond_length_angstrom": 2.397, "formation_energy_ev_per_atom": -0.121, "bulk_modulus_gpa": 15.902, "shear_modulus_gpa": 8.259, "failures": [], "structure_from_the_learned_potential": {"cubic_cell_side_angstrom": 14.133, "positions_angstrom": {"As": [[4.129, 7.97, 12.031], [1.455, 3.175, 7.562], [3.678, 9.924, 13.627], [5.23, 10.385, 7.745], [1.622, 11.327, 10.644], [9.615, 4.531, 7.035], [9.579, 4.449, 9.496], [11.845, 8.256, 13.688], [9.014, 12.367, 13.264], [6.075, 10.561, 13.282], [9.454, 11.181, 11.099], [9.824, 7.72, 7.438], [14.028, 2.61, 11.483], [12.153, 11.144, 4.882], [1.328, 0.918, 10.268], [4.317, 0.087, 2.546], [10.727, 12.127, 2.206], [9.587, 4.851, 0.964], [12.277, 5.768, 13.029], [13.043, 12.948, 6.312], [7.454, 4.638, 4.306], [11.828, 3.481, 8.969]], "Ge": [[12.539, 13.764, 2.563], [5.548, 5.747, 1.928], [13.123, 9.27, 6.146], [9.456, 7.998, 3.437], [13.54, 7.466, 3.104], [4.438, 12.945, 5.453], [2.715, 3.041, 1.202], [9.592, 1.153, 0.87], [6.005, 1.481, 10.314], [0.752, 4.247, 3.992], [8.848, 13.292, 8.801], [8.397, 8.27, 1.137], [2.229, 6.389, 1.567], [10.045, 10.94, 6.089], [0.768, 4.221, 9.771], [4.171, 4.361, 9.296], [13.031, 14.101, 13.531], [12.357, 6.856, 10.827], [1.843, 11.134, 7.162], [4.92, 7.2, 8.679], [4.957, 0.99, 13.152]], "S": [[5.073, 13.847, 11.302], [9.592, 8.572, 13.39], [8.406, 2.985, 1.405], [4.207, 7.274, 1.044], [1.703, 4.747, 0.187], [2.69, 4.487, 10.933]], "Se": [[0.318, 1.132, 8.099], [8.925, 13.661, 2.463], [9.452, 13.232, 6.468], [13.937, 4.205, 6.16], [7.449, 6.094, 0.365], [11.855, 1.937, 10.778], [2.606, 5.725, 3.81], [0.252, 13.126, 1.246], [12.978, 5.175, 2.884], [4.567, 2.17, 8.54], [10.853, 12.79, 9.97], [9.642, 5.691, 4.08], [6.013, 5.637, 10.117], [11.595, 8.78, 2.729], [3.433, 9.637, 6.258], [10.059, 6.826, 9.829], [6.483, 8.582, 11.968], [11.349, 12.055, 13.924], [7.273, 4.296, 6.669], [6.508, 8.331, 7.387], [2.645, 1.354, 13.664], [1.384, 2.18, 3.009], [11.869, 7.241, 6.364], [5.045, 3.427, 1.723], [9.109, 0.568, 12.753], [11.905, 1.639, 1.288], [0.718, 8.191, 4.947], [12.608, 0.606, 4.732], [14.089, 10.035, 8.177], [0.703, 8.141, 1.197], [6.05, 6.568, 4.081], [12.52, 9.109, 11.5], [6.787, 9.937, 1.413], [14.127, 13.119, 10.863], [3.603, 5.678, 7.403], [5.646, 0.716, 4.417], [7.421, 11.747, 9.879], [2.924, 12.4, 8.875], [10.208, 4.575, 12.792], [10.329, 9.912, 8.231], [6.016, 13.933, 0.742], [10.654, 2.321, 7.219], [6.049, 2.912, 12.225], [8.114, 1.412, 9.16], [0.025, 6.479, 9.377], [4.032, 11.958, 3.203], [6.467, 11.786, 6.311], [8.368, 9.654, 4.845], [3.376, 8.6, 9.854], [2.732, 11.909, 12.68], [1.074, 12.466, 5.371]]}}, "structure_relaxed_by_dft": {"cubic_cell_side_angstrom": 14.204, "positions_angstrom": {"As": [[4.549, 8.137, 12.125], [1.498, 3.127, 7.696], [3.425, 9.821, 13.644], [5.183, 10.413, 7.738], [1.638, 11.384, 10.667], [9.642, 4.487, 7.029], [9.642, 4.474, 9.495], [11.875, 8.405, 13.717], [8.971, 12.332, 13.287], [5.806, 10.802, 13.771], [9.378, 11.19, 11.07], [9.796, 7.742, 7.373], [14.098, 2.612, 11.606], [12.091, 11.081, 4.866], [1.336, 0.876, 10.414], [4.59, 0.432, 2.657], [10.859, 12.01, 2.154], [10.262, 4.551, 1.018], [12.343, 5.877, 13.048], [13.036, 12.909, 6.243], [7.551, 4.693, 4.202], [11.897, 3.476, 9.006]], "Ge": [[12.586, 13.751, 2.453], [5.551, 5.976, 1.756], [13.124, 9.277, 6.189], [9.377, 7.915, 3.313], [13.479, 7.34, 3.205], [4.516, 13.245, 5.576], [2.825, 3.063, 1.288], [9.484, 1.076, 0.952], [6.168, 1.52, 10.416], [0.81, 4.176, 4.108], [8.894, 13.375, 8.768], [8.307, 8.146, 1.022], [2.145, 6.392, 1.708], [9.979, 10.952, 6.074], [0.789, 4.227, 9.892], [4.214, 4.364, 9.464], [12.862, 0.004, 13.519], [12.417, 6.966, 10.833], [1.787, 11.141, 7.143], [4.919, 7.225, 8.775], [5.137, 1.133, 13.279]], "S": [[5.316, 13.963, 11.488], [9.621, 8.607, 13.422], [8.61, 3.144, 1.28], [4.004, 7.497, 1.249], [1.681, 4.72, 0.324], [2.708, 4.401, 11.105]], "Se": [[0.356, 1.08, 8.217], [9.016, 13.459, 2.509], [9.483, 13.288, 6.442], [14.038, 4.07, 6.265], [7.164, 6.281, 0.079], [11.898, 2.012, 10.88], [2.597, 5.723, 3.934], [0.193, 13.246, 1.028], [13.07, 5.002, 3.0], [4.648, 2.191, 8.678], [10.855, 12.773, 9.972], [9.741, 5.72, 4.162], [6.063, 5.684, 10.194], [11.575, 8.632, 2.621], [3.363, 9.617, 6.273], [10.074, 6.873, 9.809], [6.639, 9.391, 12.0], [11.335, 11.991, 13.907], [7.324, 4.286, 6.614], [6.466, 8.358, 7.433], [2.804, 1.325, 13.854], [1.565, 2.148, 3.14], [11.936, 7.243, 6.435], [5.126, 3.609, 1.677], [9.161, 0.449, 12.824], [11.886, 1.535, 1.252], [0.64, 8.163, 5.0], [12.638, 0.477, 4.643], [14.09, 10.124, 8.198], [0.528, 8.042, 1.282], [6.206, 6.684, 3.938], [12.479, 9.248, 11.479], [6.873, 9.957, 1.584], [0.003, 13.168, 11.027], [3.559, 5.668, 7.579], [5.934, 0.853, 4.573], [7.415, 11.844, 9.773], [2.856, 12.449, 8.851], [10.181, 4.979, 12.834], [10.319, 9.927, 8.214], [6.272, 0.087, 0.853], [10.761, 2.292, 7.232], [6.203, 3.029, 12.272], [8.195, 1.444, 9.126], [0.064, 6.487, 9.431], [4.027, 12.413, 3.233], [6.443, 11.765, 6.27], [8.37, 9.571, 4.854], [3.453, 8.623, 10.063], [3.081, 11.912, 12.491], [1.019, 12.436, 5.319]]}}, "run_times": ["melt and quench on a learned NEP in LAMMPS, and an anneal on PET-MAD-S 1.6, 6 runs (100 atoms): 971 to 1,393 s each on 4 vCPUs (AMD EPYC).", "r²SCAN+rVV10 relaxation in VASP, 6 runs (100 atoms): 366 to 2,819 s each on 16 vCPUs (AMD EPYC, Intel Xeon).", "r²SCAN response to a field in VASP, 4 runs (100 atoms): 2,347 to 2,617 s each on 16 vCPUs (AMD EPYC, Intel Xeon).", "r²SCAN+rVV10 force constants in VASP, 4 runs (100 atoms): 588 to 1,333 s each on 16 vCPUs (AMD EPYC).", "r²SCAN+rVV10 elastic constants in VASP, 6 runs (100 atoms): 796 to 1,674 s each on 16 vCPUs (AMD EPYC).", "HSE06 levels in VASP, 4 runs (100 atoms): 216 to 333 s each on 16 vCPUs (AMD EPYC).", "r²SCAN optical spectrum in VASP, 4 runs (100 atoms): 454 to 892 s each on 16 vCPUs (AMD EPYC, Intel Xeon)."]}